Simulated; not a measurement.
{"property": "capture of carriers at a defect's level", "host": "wurtzite GaN", "formula": "GaN", "space_group": "P6_3mc", "defect": "W on a site of Ga", "symbol": "W_Ga", "level": "(+3/+2)", "series": ["Capture at the levels of W_Ga in wurtzite GaN", "Capture at the (+3/+2) level of W_Ga in wurtzite GaN, alone and with a neighbouring defect", "Capture at the (+3/+2) level of defects on a site of Ga in wurtzite GaN", "Capture at the (+3/+2) level of W on a cation's site, in several hosts"], "method": "Every value is calculated by DFT, and not measured, in our plane-wave PAW DFT code. Each is under its method's name: the screened hybrid HSE06; DD-r²SCAN, which is r²SCAN with a share of 1/ε∞ = 0.184 of unscreened exact exchange; the middle-range hybrid HISS; or plain r²SCAN, whose gap is too narrow. The cell has 156 sites, on r²SCAN's lattice, with one mean-value k-point and smooth cutoffs centred on 480 eV (HSE06 and HISS) and 510 eV (DD-r²SCAN and r²SCAN). Each charge's start came from a search of many sites, shapes and spins in r²SCAN and HSE06. HSE06 relaxed those starts. To find two states that a downhill path joins, one charge's structure is then given the other charge and relaxed. Each method relaxed both states at those spins, and followed each along the line through the minima, with closed shells kept unpolarised. Lower electronic states were searched for at both minima's structures, and not at the other points. The points take a looser SCF tolerance than the default, which moved a test's energy by under 0.2 meV. Where the carrier leaves its orbital on the defect, the difference of the two curves is extended as a straight line. Levels have Kumagai and Oba's correction (Phys. Rev. B 89, 195205), and count from that method's own band edges. The ions beyond the cell are added, as a second vibration that a point charge displaces, to the relaxation energies, Huang–Rhys factors, light, barriers and cross-sections. Cross-sections follow Alkauskas, Yan and Van de Walle (Phys. Rev. B 90, 075202), on each method's anharmonic curves. All take HSE06's electron–phonon coupling with the bands within 26 meV of the edge, uncorrected for the cell's charge, and a point charge's Sommerfeld factor at HSE06's harmonic mean mass. That analysis is by our own code. There is no spin–orbit coupling, dispersion term, vibrational entropy or narrowing of the gap by vibrations.", "lab_check": {"result": "This kind missed most of the marks that were set before it was compared with measurements. Only its levels passed. The figures are HSE06's, mostly for Si, Ge and GaN, and no gate oxide or silicon nitride was checked.", "levels": "Passed in HSE06 and DD-r²SCAN, and missed in the other two. 55 of 57 were found, and missed by 0.13 eV on average (10% of the gap), and by up to 0.67. DD-r²SCAN's missed by 0.13, HISS's by 0.18 and r²SCAN's by 0.28. Differences within a host missed by 0.14 eV, which is 90% of their mean size, though those over 0.2 eV had the right sign in 93% of pairs. The only three in oxides (Ga₂O₃ and ZnO) were all about 0.4 eV too shallow (34 to 71% of their depth). HSE06's gaps of GaN and AlN are 8% too narrow, and the other hybrids' 5 to 16% too wide. Oxides' gaps may be further off.", "relaxation_energies": "Missed. 20 were too large by 0.17 eV on average (53% of the measured mean), as an offset and not a factor, and the other hybrids' were larger still. In GaN about 0.07 eV of that comes from how the measured ones are defined. Changes within a host were good to 28%, and those over 0.1 eV had the right sign in 96% of pairs. Ten phonon energies were 37% too low, largely as they leave out the ions beyond the cell.", "light": "Missed. All 16 energies were too low, by 0.45 eV on average (17%; DD-r²SCAN's missed by 12% and HISS's by 11%) and by up to 1.3 in ZnO, though changes over 0.2 eV within a host all had the right sign. Ten widths in GaN were within 11% on average, but their order was unreliable.", "cross_sections": "Missed badly. 30 of 44 got a value. The 16 that release under three times their relaxation energy were off by a median factor of 10, and by up to 10⁵. The other 14 were off by a median factor of about 6,000, and by up to 10¹⁰ or more, nearly all too low, as were all 7 at attractive centres.", "barriers": "Missed. The cross-sections' own had a value for only 11, which missed by 0.02 eV on average, or as much as their size. Of the 16 classical barriers on the curves, 8 were under 0.1 eV, and the rest were 0.12 to 2.3 eV. So a high barrier or a small cross-section here doesn't show that the real capture is slow."}, "known_error": "A random sample, of 69 levels of 25 defects, was repeated in HSE06 in a cell about twice as large, at one k-point. In gaps over 2 eV the levels moved by 0.3% of the gap on average, the relaxation energies by 1.5% of their mean and the barriers by 5% of theirs. In narrower gaps those were 1.3%, 7% and 27%, the last mostly in a few cases. Cross-sections typically moved under twofold, but at worst by over 10⁵ (in Ge). By the later, fuller set of those repeats, about one in nine distances between the minima, and one in seven Huang–Rhys factors, moved by 10% or more. Searching 26 crossings in all coordinates changed their barriers by about 20% of their mean, and lowered 5 by over 0.1 eV. In a small cell, VASP's HSE06 repeated 172 sums of the two relaxation energies to 0.3% of their mean in the wider gaps, and to 0.5% in the narrower. In one more it ended in another electronic state, and was 55% higher. A barrier that rests on an extended curve is rough. Searching 47 defects again, with three times the random moves, found a state that was over 0.1 eV lower at 5 of their 154 stable charges (3%), all in oxides.", "definitions": "Q is the mass-weighted distance along the straight line from the higher charge's minimum (x = 0) to the lower's (x = 1). A charge's relaxation energy is its energy at the other's structure above its own minimum. Its phonon energy is from the cell's curvature along Q about that minimum, and its Huang–Rhys factor counts the phonons in its relaxation. A barrier on the curves is the least classical energy at which the two states meet, with the carrier at its band's edge. Tunnelling or a crossing off the line can make a real activation energy far lower, and a repulsive centre's field adds to it. Marcus's is (released − λ)²/4λ, for the mean relaxation energy λ, where the two are within twofold. A capture is inverted if it releases more than the final charge's relaxation energy. Light's energies are vertical ones, between the level and that band's edge. They're given where they lie in the gap and both charges keep the carrier on the defect, and don't show that it glows. A width is at half height, for a Gaussian. It takes one vibration along the line for all those in the cell, and so is narrower than they would give wherever soft and stiff ones both take part. A cross-section is for direct capture by many phonons alone, into one final structure, and is the coefficient over √(3kT/m), with the density-of-states mass. It leaves out capture through excited or hydrogen-like states, other vibrations, Auger capture and light, so a real one can be far larger. The carrier is taken to be in its band, though many oxides trap holes by themselves. A host's atom between the sites, with an empty site beside it, has sometimes just swung aside by about 1 Å, with its bonds whole. A small v is a vacancy.", "band_gap_eV": {"HSE06": 3.21, "DD-r²SCAN": 3.69, "HISS": 4.06, "r²SCAN": 2.36}, "level_above_valence_band_eV": {"HSE06": 1.47, "DD-r²SCAN": 1.64, "HISS": 1.69, "r²SCAN": 1.02}, "distance_between_the_minima_u½Å": {"HSE06": 1.41, "DD-r²SCAN": 1.41, "HISS": 1.46, "r²SCAN": 1.36}, "longest_move_of_an_atom_Å": {"HSE06": 0.08, "DD-r²SCAN": 0.08, "HISS": 0.08, "r²SCAN": 0.08}, "part_of_each_relaxation_energy_from_ions_beyond_the_cell_eV": 0.14, "states": [{"charge": 3, "net_spin_μB": 0, "structure_in_HSE06": "One W lies on a 4-fold site of Ga, with 4 N at 1.86 to 1.87 Å.", "relaxation_energy_eV": {"HSE06": 0.66, "DD-r²SCAN": 0.68, "HISS": 0.74, "r²SCAN": 0.6}, "phonon_energy_meV": {"HSE06": 47, "DD-r²SCAN": 48, "HISS": 49, "r²SCAN": 46}, "Huang_Rhys_factor": {"HSE06": 12.0, "DD-r²SCAN": 13.0, "HISS": 14.0, "r²SCAN": 11.0}}, {"charge": 2, "net_spin_μB": 1, "structure_in_HSE06": "One W lies on a 4-fold site of Ga, with 4 N at 1.91 to 1.94 Å.", "relaxation_energy_eV": {"HSE06": 0.63, "DD-r²SCAN": 0.66, "HISS": 0.72, "r²SCAN": 0.58}, "phonon_energy_meV": {"HSE06": 46, "DD-r²SCAN": 47, "HISS": 48, "r²SCAN": 45}, "Huang_Rhys_factor": {"HSE06": 12.0, "DD-r²SCAN": 13.0, "HISS": 14.0, "r²SCAN": 11.0}}], "electron_capture": {"reaction": "W_Ga(+3) + e⁻ → W_Ga(+2)", "centre": "attractive", "energy_released_eV": {"HSE06": 1.75, "DD-r²SCAN": 2.05, "HISS": 2.37, "r²SCAN": 1.34}, "barrier_rests_on_an_extended_curve_in": "HSE06, DD-r²SCAN, HISS and r²SCAN", "Marcus's_barrier_eV": {"HSE06": 0.47, "DD-r²SCAN": 0.71, "HISS": 0.92, "r²SCAN": 0.24}, "emitted_light_eV": {"HSE06": 1.11, "DD-r²SCAN": 1.39, "HISS": 1.65, "r²SCAN": 0.76}, "its_width_at_0_K_eV": {"HSE06": 0.43, "DD-r²SCAN": 0.44, "HISS": 0.46, "r²SCAN": 0.41}, "absorbed_light_that_frees_the_carrier_eV": {"HSE06": 2.4, "DD-r²SCAN": 2.73, "HISS": 3.11, "r²SCAN": 1.94}, "doubts_on_the_cross_section": "With the coupling at W_Ga(+3) instead, HSE06 gives 5.3e-21 cm². An attractive centre often captures much faster through its hydrogen-like states.", "direct_multiphonon_cross_section_at_300_K_cm²": {"HSE06": 2.7e-19, "DD-r²SCAN": 3.5e-21, "HISS": 9.4e-23, "r²SCAN": 2.3e-17}, "its_range_among_the_hybrids_in_decades": 3.5, "in_HSE06": {"coupling_eV_per_u½Å": 0.009, "coupling_taken_at": "W_Ga(+2)", "Sommerfeld_factor_at_300_K": 22.0, "coefficient_at_300_K_cm³_per_s": 7e-12, "cross_section_cm²": {"150 K": 1.7e-19, "450 K": 7.1e-19}, "its_activation_energy_near_300_K_eV": 0.05}}, "hole_capture": {"reaction": "W_Ga(+2) + h⁺ → W_Ga(+3)", "centre": "repulsive", "energy_released_eV": {"HSE06": 1.47, "DD-r²SCAN": 1.64, "HISS": 1.69, "r²SCAN": 1.02}, "barrier_on_the_curves_eV": {"r²SCAN": 0.08}, "Marcus's_barrier_eV": {"HSE06": 0.26, "DD-r²SCAN": 0.35, "HISS": 0.31, "r²SCAN": 0.08}, "emitted_light_eV": {"HSE06": 0.81, "DD-r²SCAN": 0.96, "HISS": 0.94, "r²SCAN": 0.43}, "its_width_at_0_K_eV": {"HSE06": 0.45, "DD-r²SCAN": 0.46, "HISS": 0.48}, "absorbed_light_that_frees_the_carrier_eV": {"HSE06": 2.1, "DD-r²SCAN": 2.3, "HISS": 2.41, "r²SCAN": 1.6}, "doubts_on_the_cross_section": "The coupling along the line is very weak, as it is where symmetry forbids it, so other vibrations, or a band just past the edge, may carry the capture. A point charge overstates the repulsion of so heavy or weakly screened a carrier.", "direct_multiphonon_cross_section_at_300_K_cm²": {"HSE06": 1.8e-23, "DD-r²SCAN": 3.1e-24, "HISS": 6.4e-24, "r²SCAN": 5.9e-22}, "its_range_among_the_hybrids_in_decades": 0.8, "in_HSE06": {"coupling_eV_per_u½Å": 0.0025, "coupling_taken_at": "W_Ga(+3)", "Sommerfeld_factor_at_300_K": 7.2e-05, "coefficient_at_300_K_cm³_per_s": 1.8e-16, "cross_section_cm²": {"150 K": "under 1e-24", "450 K": 1.6e-22}, "its_activation_energy_near_300_K_eV": 0.14}}, "agreement_between_methods": {"the_level_lies": {"in the gap's lower half": "HSE06, DD-r²SCAN, HISS and r²SCAN"}, "the_lower_barrier_on_the_curves_is": {"the hole's": "HSE06, DD-r²SCAN, HISS and r²SCAN"}, "the_electron's_capture_is": {"inverted": "HSE06, DD-r²SCAN, HISS and r²SCAN"}, "the_hole's_capture_is": {"inverted": "HSE06, DD-r²SCAN, HISS and r²SCAN"}, "range_of_λ_among_the_hybrids_as_percent_of_its_mean": 13}, "atoms_in_HSE06": {"orbital_that_takes_the_carrier": "By Löwdin's projections at x = 0.5 and one k-point, which can make like atoms differ, it has 60% on W1 (mostly d) and 5% on N1 (mostly p), and 2% on the half of the atoms that is furthest from the defect.", "bonds_and_near_distances_that_change_most_Å_from_+3_to_+2": ["Ga1–N4 2.092 → 2.007", "N1–W1 1.863 → 1.943", "N3–Ga3 2.073 → 2.002", "N2–Ga2 2.072 → 2.002", "N1–Ga4 2.091 → 2.024", "N4–W1 1.870 → 1.935"], "columns": "atom | place at x = 0, in Å from the defect's middle | move to x = 1, in Å | moments at x = 0 and 1, in μB | Bader charges likewise", "nearest_atoms": ["W1 | 0.00 0.00 0.00 | 0.03 0.01 -0.03 | 0.00 0.69 | 2.58 2.32", "N1 | 0.00 0.00 1.86 | 0.01 0.01 0.05 | 0.00 0.04 | -1.55 -1.60", "N2 | 1.54 -0.89 -0.59 | 0.04 -0.06 0.00 | 0.00 0.02 | -1.56 -1.60", "N3 | 0.00 1.77 -0.59 | -0.04 0.07 0.00 | 0.00 0.02 | -1.56 -1.60", "N4 | -1.54 -0.89 -0.59 | -0.03 -0.02 -0.05 | 0.00 0.04 | -1.56 -1.60", "Ga1 | -1.61 -0.93 -2.68 | -0.01 0.00 0.04 | 0.00 0.02 | 1.70 1.69", "Ga2 | 1.60 -2.86 0.05 | 0.00 0.01 0.00 | 0.00 0.01 | 1.69 1.69", "Ga3 | -1.67 2.82 0.05 | 0.01 0.00 0.00 | 0.00 0.01 | 1.69 1.69", "Ga4 | -1.68 -0.97 2.65 | 0.05 0.03 -0.02 | 0.00 0.02 | 1.69 1.69"]}, "curves_in_HSE06": {"columns": "x | Q in u½Å | the cell's energy in eV above its own minimum, of W_Ga(+3) | of W_Ga(+2). Brackets mark a point that the curve leaves out, as one charge's electrons are changing their state there or before it, and a dash one that wasn't obtained.", "points": ["-2.14 | -3.01 | 2.610 | –", "-1.59 | -2.24 | 1.408 | –", "-1.05 | -1.48 | 0.607 | –", "-0.52 | -0.73 | 0.144 | (1.080)", "0.00 | 0.00 | 0.000 | 0.491", "0.25 | 0.35 | 0.033 | 0.279", "0.50 | 0.70 | 0.130 | 0.124", "1.00 | 1.41 | 0.513 | 0.000", "1.53 | 2.16 | 1.182 | 0.140", "2.10 | 2.95 | 2.180 | 0.601", "2.67 | 3.77 | 3.485 | 1.401", "3.28 | 4.62 | 5.144 | 2.602"]}, "host_crystal": {"primitive_cell_Å": ["3.1839 0.0000 0.0000", "-1.5920 2.7574 0.0000", "0.0000 0.0000 5.1846"], "supercell_matrix": [[3, -1, 1], [-2, -3, 2], [1, -2, -2]], "nearest_image_Å": 12.6, "means_over_directions_in_r²SCAN": {"optical_permittivity": 5.43, "static_permittivity": 9.95, "mean_longitudinal_optical_phonon_meV": 91}, "masses_of_one_band_and_valley_in_HSE06": {"electron": {"density_of_states": 0.2, "harmonic_mean": 0.2}, "hole": {"density_of_states": 1.4, "harmonic_mean": 0.51}}}, "run_times": ["HSE06 relaxation and search for lower electronic states in our DFT code, 3 runs (156 atoms): 21 to 40 s each on one H200.", "HSE06 in our DFT code: both charges' relaxations, the points of both curves, and the searches for lower electronic states (156 atoms): 220 s on one H200.", "HSE06 relaxation of the perfect supercell, and band edges in the primitive cell, in our DFT code (156 atoms): 19 s on one H200.", "HSE06 electron–phonon couplings with the band edges in our DFT code (156 atoms): 136 s on one H200.", "DD-r²SCAN in our DFT code: both charges' relaxations, the points of both curves, and the searches for lower electronic states (156 atoms): 248 s on one H200.", "DD-r²SCAN relaxation of the perfect supercell, and band edges in the primitive cell, in our DFT code (156 atoms): 17 s on one H200.", "HISS in our DFT code: both charges' relaxations, the points of both curves, and the searches for lower electronic states (156 atoms): 318 s on one H200.", "HISS relaxation of the perfect supercell, and band edges in the primitive cell, in our DFT code (156 atoms): 28 s on one H200.", "r²SCAN in our DFT code: both charges' relaxations, the points of both curves, and the searches for lower electronic states (156 atoms): 692 s on 32 vCPUs (AMD EPYC).", "r²SCAN relaxation of the perfect supercell, and band edges in the primitive cell, in our DFT code (156 atoms): 12 s on one H200."]}